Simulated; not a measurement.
{"formula": "LiGaP2Se6", "space_group": "P-31c", "property": "spin–orbit splittings at the band edges", "method": {"name": "r²SCAN with spin–orbit coupling", "program": "dft", "known_error": "In our tests on 11 semiconductors with no atom heavier than tellurium, r²SCAN's split-off energies were typically 5% under the measured ones (in Carrier and Wei, arXiv:cond-mat/0403409), while its gaps are usually too narrow, and its spin splittings have had only one test against measurement (Sakano et al., arXiv:1205.3005)."}, "notes": ["The bands, and so the gap, were made self-consistent with spin–orbit coupling, with no atom moved.", "The crystal has an inversion, which with time reversal keeps every level twofold, so no band's spins are split.", "Coordinates of k are in the reciprocal axes of the conventional cell.", "The remaining notes are on the crystal's structure and ground state.", "The gap in r²SCAN+rVV10 is typically 20 to 30% too narrow, by our tests."], "values": {"r²SCAN_gap_without_the_coupling_eV": 1.34, "r²SCAN_gap_with_the_coupling_eV": 1.32, "valence_top_at": "near k = (0.67, −0.33, 0.33)", "conduction_bottom_at": "Γ", "valence_spin_splitting_meV": 0, "valence_spin_splitting_coefficient_α_eV_Å": 0, "conduction_spin_splitting_meV": 0, "conduction_spin_splitting_coefficient_α_eV_Å": 0}, "structure": {"cell": {"a": 6.303, "c": 13.377}, "sites": [["Li", "2c", "1/3", "2/3", 0.25], ["Ga", "2a", 0, 0, 0.25], ["P", "4f", "1/3", "2/3", 0.6672], ["Se", "12i", 0.0068, 0.3221, 0.6239]], "relaxed_in": "r²SCAN+rVV10", "starting_structure": "a guess, made by putting other elements into another crystal's structure, and relaxing or resizing it with learned potentials"}, "ground_state": {"method": "r²SCAN+rVV10", "program": "dft", "energy_above_hull_meV_per_atom": 0, "magnetic_order": "none"}, "notes_on_the_results": {"notes": ["Without the coupling, neither edge is a threefold level that lies clear of the other bands, so no split-off energy is given."]}, "run_times": {"this_property": ["r²SCAN single point, 2 runs (20 atoms): 14 s (32 k-points) and 27 s (108 k-points) on 4 vCPUs (Intel Xeon).", "r²SCAN single point with band energies (20 atoms, 32 k-points, bands at 39 k-points): 17 s on 16 vCPUs (Intel Xeon).", "r²SCAN single point with band energies (20 atoms, 32 k-points, bands at 14 k-points): 28 s on 4 vCPUs (Intel Xeon).", "r²SCAN+SOC single point with band energies (20 atoms, 32 k-points, with a search for the band edges over many further k-points): 9 s on 16 vCPUs (AMD EPYC).", "Together these used 12 vCPU-minutes."]}}